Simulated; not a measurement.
{"formula": "Y3Mg2Pd2CuAl", "space_group": "Amm2", "property": "relaxed structure and formation energy", "method": {"name": "r²SCAN", "program": "dft", "known_error": "On alloys and other crystals with few anions or none in our tests, it missed measured formation enthalpies by 0.05 eV per atom and volumes by 1.5% on average. Its competing phases and elements may have used any of our builds. Put on one zero, their energies agreed within 0.13 meV per atom in nine of ten, but about one magnetic run in fifty ended in another state."}, "notes": ["A learned potential took the relaxation's first steps, and DFT finished it. No distortion of lower symmetry was looked for, except any that an order of spins or orbitals brings, so the crystal may be unstable against one.", "The hull is built from a list of measured and predicted phases of these elements, in the same method. Most of those were relaxed by a learned potential and then loosely by DFT, which in a few left the potential's cell as it was.", "In our tests the cohesive energies of 22 transition metals missed by 0.4 eV per atom on average, and a compound carries its elements' errors in proportion.", "The states at the Fermi level are averaged over about 0.1 eV.", "A label such as Y1 counts that element's sites, in the structure's order.", "Our list of phases has no other structure of this formula, so none was compared."], "values": {"formation_energy_eV_per_atom": -0.614, "energy_above_hull_meV_per_atom": 5, "cohesive_energy_eV_per_atom": 4.11, "band_gap_eV": 0.0, "states_at_fermi_level_per_eV_per_atom": 0.66, "unenhanced_sommerfeld_coefficient_mJ_per_K2_per_mol_of_atoms": 1.56, "density_g_per_cm3": 5.47, "volume_Å3_per_atom": 20.87, "magnetic_order": "none", "dimensions_of_bonding": 3, "is_polar": true, "nearest_neighbours_Å": {"Cu–Al": 2.53, "Mg–Cu": 2.71, "Pd–Al": 2.84, "Y–Pd": 2.93}, "neighbours": {"Y1": "4 Pd at 2.93 Å, 2 Al at 3.16 Å, 1 Cu at 3.32 Å and 4 Mg at 3.39 Å", "Y2": "4 Pd (2 at 2.93 and 2 at 3.08 Å), 1 Cu at 2.96 Å, 2 Al at 3.27 Å and 4 Mg (2 at 3.29 and 2 at 3.31 Å)", "Mg": "2 Cu at 2.71 Å, 2 Pd at 2.90 and 2.94 Å, 1 Al at 3.04 Å, 1 Mg at 3.07 Å and 6 Y (2 at 3.29, 2 at 3.31 and 2 at 3.39 Å)", "Pd": "1 Al at 2.84 Å, 2 Mg at 2.90 and 2.94 Å and 6 Y (4 at 2.93 and 2 at 3.08 Å)", "Cu": "2 Al at 2.53 Å, 4 Mg at 2.71 Å and 3 Y (2 at 2.96 and 1 at 3.32 Å)", "Al": "2 Cu at 2.53 Å (102° apart), 2 Pd at 2.84 Å, 2 Mg at 3.04 Å and 6 Y (2 at 3.16 and 4 at 3.27 Å)"}, "shortest_distances_of_other_pairs_Å": {"Y–Y": 3.72, "Pd–Pd": 3.95, "Cu–Cu": 3.95, "Al–Al": 3.95}, "lowest_mixture_of_other_formulas": [{"formula": "YMgPd", "space_group": "P-62m", "share_of_atoms": 0.667, "formation_energy_eV_per_atom": -0.688, "structure_is_from": "the Materials Project"}, {"formula": "YCuAl", "space_group": "P-62m", "share_of_atoms": 0.333, "formation_energy_eV_per_atom": -0.483, "structure_is_from": "the Materials Project"}], "energy_above_that_mixture_meV_per_atom": 5}, "structure": {"cell": {"a": 3.946, "b": 12.905, "c": 7.378}, "sites": [["Y", "2a", 0, 0, 0], ["Y", "4d", 0, 0.2019, 0.3605], ["Mg", "4e", 0.5, 0.1191, 0.6896], ["Pd", "4e", 0.5, 0.1625, 0.0749], ["Cu", "2a", 0, 0, 0.5496], ["Al", "2b", 0.5, 0, 0.3341]], "relaxed_in": "r²SCAN", "before_relaxation": {"source": "a calculated one from the Open Quantum Materials Database", "space_group": "Amm2", "cell": {"a": 3.954, "b": 12.936, "c": 7.403}, "sites": [["Y", "2a", 0, 0, 0], ["Y", "4d", 0, 0.2017, 0.3639], ["Mg", "4e", 0.5, 0.1207, 0.6935], ["Pd", "4e", 0.5, 0.1629, 0.0764], ["Cu", "2a", 0, 0, 0.5556], ["Al", "2b", 0.5, 0, 0.335]]}}, "notes_on_the_results": {"notes": ["The formation energy is relative to hcp Y (ferromagnetic in r²SCAN, unlike the real metal; the moments lower that metal by about 40 meV per Y atom), hcp Mg, fcc Pd (ferromagnetic in r²SCAN, unlike the real metal; the moments lower that metal by about 10 meV per Pd atom), fcc Cu and fcc Al.", "No lower state came from starting with parallel or opposed spins."]}, "run_times": {"relaxation_and_ground_state": ["The learned potential PET-MAD, first guess at the structure, which DFT may not use (9 atoms): 17 s on 4 vCPUs (AMD EPYC).", "r²SCAN single point, 9 runs (9 atoms): from 14 s (192 k-points, light settings) to 43 s (180 k-points, spin-polarised, light settings) on 4 vCPUs (AMD EPYC), summing to 4.1 min.", "r²SCAN single point, 4 runs (18 atoms, spin-polarised, light settings): from 16 s (90 k-points) to 26 s (96 k-points) on 16 vCPUs, summing to 86 s.", "r²SCAN relaxation (9 atoms, 210 k-points, 5 steps): 15 s on 16 vCPUs (AMD EPYC).", "r²SCAN single point with band energies (9 atoms, 240 k-points, bands at 211 k-points): 15 s on 16 vCPUs (AMD EPYC).", "Together these used 48 vCPU-minutes."]}}